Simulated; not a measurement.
{"formula": "GaAlAs2", "space_group": "P-4m2", "property": "core-level shift in X-ray photoemission", "of": {"line": "Al 2p", "reference": "aluminium, in space group 225"}, "method": {"name": "r²SCAN without spin–orbit coupling, with a core electron taken out of one atom in a supercell of 32 atoms, and the valence electrons relaxed (ΔSCF). Our own script subtracts the reference crystal's result", "program": "VASP 6.6.1, with our DFT code and pydefect 0.10.1 for a charged supercell's images", "known_error": "In our tests on 31 lines of mostly covalent crystals with a gap and no oxygen or halogen, it missed the measured shifts by 0.3 eV on average, usually too high, and by about 0.9 in diamond, AlN and ZnS, while in ionic oxides most shifts were about 1 eV too high."}, "notes": ["The hole leaves the supercell charged. The screening part includes a correction of +0.24 eV for its periodic images, with the electrons' permittivity of 9.7 that our DFT code gives in r²SCAN.", "Counted from the valence band's top, as the known error's measurements of such crystals are too, a shift tells as much of that top as of the atom's charge. Counted from the Fermi level, as most spectra are, the line would lie higher by up to that top's real distance from the conduction band. The top is r²SCAN's, whose error differs between kinds of state, so a small shift between two crystals with unlike tops may be the functional's.", "A positive shift is a higher binding energy than the reference's. The initial-state part is from the level's depth in the ground state, and the screening part is positive where the hole is screened less well than in the reference. Satellites, vibrations and surfaces are left out.", "The level's depth is from the crystal's own cell, and the screening part from two runs of the supercell with the same settings, with the hole and without. There the hole's atom is a species of its own, and the others may have softer PAW files.", "The reference was calculated at its measured structure.", "The remaining notes are on the crystal's structure and ground state.", "The gap in r²SCAN is typically 20 to 30% too narrow, by our tests."], "structure": {"cell": {"a": 4.013, "c": 5.668}, "sites": [["Ga", "1a", 0, 0, 0], ["Al", "1c", 0.5, 0.5, 0.5], ["As", "2g", 0, 0.5, 0.2507]], "relaxed_in": "r²SCAN", "starting_structure": "a calculated one from the Open Quantum Materials Database"}, "values": {"binding_energy_from_the_valence_band_top_eV": 72.75, "binding_energy_shift_eV": 0.05, "initial_state_part_eV": -0.55, "screening_part_eV": 0.6, "counted_from": "the valence band's top", "reference_counted_from": "the Fermi level"}, "ground_state": {"method": "r²SCAN", "program": "our DFT code", "energy_above_hull_meV_per_atom": 4, "magnetic_order": "none"}, "run_times": {"this_property": ["Our DFT code, r²SCAN DFPT permittivity and Born charges with their ground state (4 atoms, 245 k-points, 968-point k-mesh for the density and further k-points of its own for the field's response): 42 s on 4 vCPUs (AMD EPYC).", "pydefect, image-charge correction: 2 s on 4 vCPUs (Intel Xeon).", "Its runs, timed or not, include those on its reference."]}}